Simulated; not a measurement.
{"formula": "Ca2Zn4GeSi3", "space_group": "P-4m2", "property": "Bader charges", "method": {"name": "r²SCAN, with Bader's analysis of the density", "program": "our DFT code", "known_error": "In our tests on over 100 crystals, our DFT code's and VASP's mean charges of an element differed by 0.01 e in the median, and by about 0.3 e at most, in perchlorates, where our DFT code's match a calculation with all the electrons."}, "notes": ["Sites are numbered by element in the order of the structure's list, and are given only where an element's atoms differ by 0.05 e or more.", "A Bader charge is not an oxidation state: in a salt it's usually smaller, and in an alloy it also counts how the atoms share the space.", "Our own script averages the atoms' charges, and gives any maximum of the density on a bond between two like atoms of a non-metal or metalloid to those atoms.", "Electrons between the atoms, as in an electride, count as an atom's unless the density has a maximum there."], "structure": {"cell": {"a": 4.181, "c": 10.439}, "sites": [["Ca", "2g", 0, 0.5, 0.2468], ["Zn", "1a", 0, 0, 0], ["Zn", "1b", 0.5, 0.5, 0], ["Zn", "2g", 0, 0.5, 0.6378], ["Ge", "1c", 0.5, 0.5, 0.5], ["Si", "1d", 0, 0, 0.5], ["Si", "2g", 0, 0.5, 0.865]], "relaxed_in": "r²SCAN", "starting_structure": "a calculated one from the Alexandria database"}, "values": {"mean_charges_e": {"Ca": 1.41, "Zn": -0.01, "Ge": -0.49, "Si": -0.77}, "charges_of_unlike_sites_e": {"Zn1": 0.09, "Zn2": 0.09, "Zn3": -0.11, "Si1": -0.5, "Si2": -0.9}, "mean_basin_volumes_Å3": {"Ca": 14.0, "Zn": 16.1, "Ge": 21.6, "Si": 22.8}}, "ground_state": {"method": "r²SCAN", "program": "our DFT code", "energy_above_hull_meV_per_atom": 55, "magnetic_order": "none"}, "run_times": {"this_property": ["Our DFT code, r²SCAN single point with Bader charges (10 atoms, 486 k-points): 27 s on 4 vCPUs (AMD EPYC)."]}}